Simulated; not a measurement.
{"formula": "TlReOCl4", "space_group": "C2/m", "property": "altermagnetism and spin splitting", "method": {"name": "r²SCAN+rVV10", "program": "dft", "known_error": "Its classing of a given order agreed with a second analysis for all 137 antiferromagnets in our tests, so it is as sure as the calculated order and structure."}, "notes": ["In the calculated order, spins are opposed in half of the Re–Re pairs at 3.73 Å. The real crystal's pattern can be another.", "The values leave out spin–orbit coupling.", "The remaining notes are on the crystal's structure and ground state.", "Without a U, the gap in r²SCAN+rVV10 of a compound with moments on an open d shell can be several times too narrow.", "The magnetic orders were compared without spin–orbit coupling, which is strong on Re, and can change which is lowest.", "r²SCAN+rVV10 can choose the wrong magnetic order, or give one to a crystal that really has none."], "caution": "The crystal's structure or ground state is in some doubt; see the notes after the results.", "structure": {"cell": {"a": 12.054, "b": 3.729, "c": 7.466, "beta": 109.32}, "sites": [["Tl", "2a", 0, 0, 0], ["Re", "2d", 0, 0.5, 0.5], ["O", "2c", 0, 0, 0.5], ["Cl", "4i", 0.3504, 0, 0.2009], ["Cl", "4i", 0.3598, 0, 0.6552]], "relaxed_in": "r²SCAN+rVV10", "starting_structure": "a calculated one, made by putting other elements into a structure from the Materials Project or the Crystallography Open Database and relaxing it with the learned potential PET-OMat"}, "values": {"is_altermagnet": false, "largest_spin_moment_within_a_sphere_μB": 0.69}, "ground_state": {"method": "r²SCAN+rVV10", "program": "dft", "energy_above_hull_meV_per_atom": 13, "magnetic_order": "antiferromagnetic"}, "notes_on_the_results": {"notes": ["It isn't an altermagnet, since a translation takes one spin's atoms to the other's, which makes the two spins' bands the same at every k-point. None of the orders that were searched is one.", "The remaining notes are on the crystal's structure and ground state.", "In its magnetic order, a distortion shifts atoms by up to 0.01 Å, which is averaged out in the structure that is given."]}}